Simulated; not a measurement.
{"formula": "Ba3AgIn2", "space_group": "Cmmm", "property": "optical response and colour of a metal", "method": {"name": "r²SCAN", "program": "dft", "known_error": "In our tests on 21 metals, its reflectance near 633 nm missed the measured one by 4 percentage points in the median, but by 19 to 28 in copper, TiN and AuAl₂, and in an earlier test by 38 in VN."}, "notes": ["The spectrum is that of independent particles, without local fields or spin–orbit coupling. The free electrons' damping isn't calculated, but taken as 0.1 eV. The transitions between bands are smeared by 0.1 eV, and their lifetimes, which would smooth peaks and dips, are left out.", "A reflectance is a flat surface's at normal incidence, and the colour is that of its mirror reflection in daylight. They and ε are means over polarisations. The film is free-standing and has that mean ε, and the sunlight is AM1.5G. The sphere is far smaller than the wavelength, and a value for a range is a mean over photon energy.", "The lowest plasmon is taken as the first energy at which ε₁ rises through zero with an ε₂ under 2, or under 5 if that zero is sharp. The strongest peak of energy loss can lie far higher. Over 8 eV ε₁ often grazes zero, so the plasmon can be many eV wide, and another zero could have counted. Its energy hasn't been tested against measurement."], "values": {"unscreened_plasma_energy_of_free_electrons_eV": 3.56, "least_unscreened_plasma_energy_over_polarisations_eV": 2.6, "polarisation_of_plasmon_and_onset": "along c", "lowest_plasmon_eV": 9.05, "interband_onset_eV": null, "reflectance_percent": {"450 nm": 55, "550 nm": 55, "633 nm": 54, "650 nm": 54}, "permittivity_at_633_nm": {"ε1": -4.2, "ε2": 14}, "interband_ε2": {"0.5 eV": 31, "0.75 eV": 32, "1 eV": 29, "1.25 eV": 29, "1.5 eV": 17, "2 eV": 14, "3 eV": 7.3, "5 eV": 3.7}, "plasmonic_quality_−ε1/ε2_at_633_nm": 0.3, "colour_CIELAB": {"L*": 79, "a*": -1, "b*": 1, "C*": 1}, "sunlight_absorbed_by_an_opaque_piece_percent": 41, "daylight_through_a_10_nm_film_percent": 33, "width_of_hyperbolic_range_eV": 0.0, "absorption_of_a_small_sphere_in_water_um2_per_um3": {"400 to 700 nm": 27, "700 to 1350 nm": 6.9}, "mean_interband_ε2_from_800_to_2500_nm": 28}, "structure": {"cell": {"a": 5.83, "b": 17.867, "c": 4.229}, "sites": [["Ba", "2a", 0, 0, 0], ["Ba", "4i", 0, 0.345, 0], ["Ag", "2c", 0.5, 0, 0.5], ["In", "4j", 0, 0.183, 0.5]], "relaxed_in": "r²SCAN", "starting_structure": "a calculated one from the Alexandria database"}, "ground_state": {"method": "r²SCAN", "program": "dft", "energy_above_hull_meV_per_atom": 37, "magnetic_order": "none"}, "notes_on_the_results": {"notes": ["The free electrons' plasma energy is 3.56 eV (3.6 along a, 2.6 along b and 4.2 along c). The plasmon is given for light polarised along c, where the crystal conducts best. That polarisation's ε₁ first rises through zero at 4.00 eV, but with an ε₂ of 3.8 that is too damped to count as a plasmon. With such a loss a zero counts only if its width is under a fifth of its energy, and this one's width is 1.96 eV. The lowest zero that is sharp, or has little loss, is the plasmon at 9.05 eV.", "Up to 8 eV, the mean ε₂ of the transitions between bands has a local peak of 4.6 at 4.3 eV. For light polarised along c, the ε₂ of the transitions between bands is already over 1 at 0.3 eV, the lowest energy that is looked at, so no onset is given. A clear window, in which it stays under 1 just above the plasmon, is looked for only where the plasmon lies under 5 eV.", "At 633 nm, by axis, ε is −6.6 + 17i along a, −0.98 + 12i along b and −5.1 + 13i along c. Depending on the polarisation, it reflects 60% along a, 47% along b and 56% along c, a contrast of 13 points.", "Between 0.5 and 5 eV, a small sphere of it in water absorbs with its most prominent peak at 3.80 eV, where its cross-section for each volume is 94 μm² per μm³ and ε is −3.7 + 4.0i for the polarisation that absorbs most. The sphere's plasmon needs ε₁ near −3.5 and a small ε₂.", "From 0.35 eV to 1.09 eV, ε₁ is negative for one polarisation and positive for another, and that is the widest of several such stretches. But to count as hyperbolic it has to be larger in size than ε₂ in both, and no such range is 0.05 eV wide. Within that stretch it comes nearest at 0.48 eV, where ε is −31 + 34i along a, 18 + 50i along b and −62 + 40i along c."]}, "run_times": {"this_property": ["r²SCAN single point with independent-particle optics (6 atoms, 270 k-points, 135-point k-mesh for the optics, 114 bands, k·p interpolation between the k-points): 52 s on 4 vCPUs (AMD EPYC)."]}}